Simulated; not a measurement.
{"formula": "Hf2Co2Cu", "space_group": "Immm", "property": "plasma frequency and Fermi velocity", "method": {"name": "r²SCAN", "program": "The DFT code and BoltzTraP2 26.3.1", "known_error": "In our tests on 28 metals, its plasma frequencies missed the measured ones by 13% in the median and were mostly too high, most of all in the magnets Fe and FeSn, at 1.7 and 2.6 times the measured."}, "notes": ["BoltzTraP2 interpolated the bands from 595 irreducible k-points. The sums over the Fermi surface are at 300 K, without spin–orbit coupling. The plasma frequency is Drude's, unscreened. All electrons are taken to have one mean free path λ, which isn't calculated. Correlations that make electrons heavier are left out.", "These are the figures of the magnetic order that is given, and can change much with that order.", "The remaining notes are on the crystal's structure and ground state.", "r²SCAN puts the magnetic metals Cr, Fe and Co too low in energy beside many of their compounds, so one that has been made can seem unstable, most of all where that element is among its competing phases.", "r²SCAN can give a metal moments that are too large, or that the real one lacks, and can choose the wrong order."], "values": {"plasma_frequency_eV": 3.49, "rms_fermi_velocity_1e5_m_per_s": 3.26, "resistivity_times_mean_free_path_1e-16_ohm_m2": 14.6, "lowest_plasma_frequency_eV": 2.84, "highest_plasma_frequency_eV": 4.39, "resistivity_times_mean_free_path_along_best_axis_1e-16_ohm_m2": 10.1, "resistivity_times_mean_free_path_along_worst_axis_1e-16_ohm_m2": 19.0}, "structure": {"cell": {"a": 4.028, "b": 5.079, "c": 7.352}, "sites": [["Hf", "4i", 0, 0, 0.2896], ["Co", "4g", 0, 0.2836, 0], ["Cu", "2b", 0, 0.5, 0.5]], "relaxed_in": "r²SCAN", "starting_structure": "a calculated one from the Alexandria database"}, "ground_state": {"method": "r²SCAN", "program": "dft", "energy_above_hull_meV_per_atom": 118, "magnetic_order": "antiferromagnetic"}, "notes_on_the_results": {"notes": ["The plasma frequency is 4.39 eV along a, 3.01 along c and 2.84 along b, with a root mean square of 3.49. On their own k-mesh, these sums have 0.66 states per eV and atom at the Fermi level.", "The resistivity times λ is 10.1 × 10⁻¹⁶ Ω m² along a, 18.5 along b and 19.0 along c, with a harmonic mean of 14.6."]}, "run_times": {"this_property": ["r²SCAN single point with band energies, 6 runs (10 atoms, 576 k-points, spin-polarised): from 39 s (bands at 96 k-points) to 58 s (bands at 320 k-points) on 16 vCPUs (AMD EPYC), summing to 4.8 min.", "BoltzTraP2, band interpolation and Boltzmann transport, 3 runs (10 atoms): from 5 s (14 bands, 96 irreducible k-points) to 5 s (16 bands, 595 irreducible k-points) on 4 vCPUs (AMD EPYC), summing to 15 s.", "Together these used 77 vCPU-minutes."]}}